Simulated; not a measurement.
{"formula": "Y2Mn4Ga3C3", "space_group": "C2", "property": "orbital make-up of the electronic states", "method": {"name": "r²SCAN, with Löwdin's projections of the states", "program": "our DFT code", "known_error": "In our tests on 61 crystals, our DFT code and VASP agreed within 0.05 eV on a centre and 1 point on a share nine times in ten, but another choice of orbitals often changes a share by 10 to 60% of itself, and typically moves a centre by 0.1 eV, or by 0.3 for an early metal's d and 0.7 for a metal's p."}, "notes": ["Our DFT code projects the states on free atoms' orbitals, made orthogonal by Löwdin's method, and our own script averages over energy, so counts and shares are approximate.", "A shell's centre is the mean energy of the middle 80% of its filled states, over all its element's atoms, and its marks are the means around their 10% and 90% points. Its count includes its share of the bonds, so a formally empty shell has one too.", "Energies are from the Fermi level, and states are counted down to −12 eV, or −17 for Y 4d, Ga 4s, Ga 4p and C 2p. A shell may have gaps between its marks, so its centre is a mean and needn't be a level. Weight in a distant band can pull a mark far out, and the centre too.", "Densities of states are of both spins, and are converged to about 5%, except beside narrow peaks and in dips. Those at the Fermi level are averaged over about 0.1 eV, so beside a steep edge they take in its tail.", "The rest of the states lies in shells that aren't named, such as most elements' outer s, or in no orbital, as between the atoms. Most metals' empty p shells aren't projected on, so their neighbours' counts and shares take in part of that weight.", "The d shell of Y is wide enough to take in part of the neighbours' states, so its weight in the filled states and at the Fermi level can be too high.", "The remaining notes are on the crystal's structure and ground state.", "r²SCAN can give a metal moments that are too large, or that the real one lacks, and can choose the wrong order."], "caution": "The crystal's structure or ground state is in some doubt; see the notes after the results.", "structure": {"cell": {"a": 9.285, "b": 5.351, "c": 13.516, "beta": 103.12}, "sites": [["Y", "4c", 0.0407, 0, 0.1308], ["Y", "4c", 0.0409, 0.1604, 0.6318], ["Mn", "4c", 0.107, 0.4927, 0.8227], ["Mn", "4c", 0.1105, 0.6796, 0.3244], ["Mn", "4c", 0.2285, 0.4988, 0.1775], ["Mn", "4c", 0.2322, 0.6518, 0.6755], ["Ga", "2a", 0, 0.5079, 0], ["Ga", "2b", 0, 0.6525, 0.5], ["Ga", "4c", 0.2453, 0.2432, 0.9993], ["Ga", "4c", 0.2458, 0.9177, 0.5006], ["C", "4c", 0.0863, 0.3558, 0.2468], ["C", "4c", 0.095, 0.812, 0.7528], ["C", "4c", 0.2438, 0.3222, 0.7554]], "relaxed_in": "r²SCAN", "starting_structure": "a calculated one from the Open Quantum Materials Database"}, "values": {"filled_shells": {"Y 4d": {"electrons_per_atom": 2.2, "centre_eV": null, "lower_mark_eV": null, "upper_mark_eV": -0.6}, "Mn 3d": {"electrons_per_atom": 5.6, "centre_eV": -2.87, "lower_mark_eV": -5.2, "upper_mark_eV": -0.8}, "Ga 4s": {"electrons_per_atom": 1.0, "centre_eV": -7.07, "lower_mark_eV": -9.7, "upper_mark_eV": -3.2}, "Ga 4p": {"electrons_per_atom": 2.4, "centre_eV": -3.42, "lower_mark_eV": null, "upper_mark_eV": -0.9}, "C 2p": {"electrons_per_atom": 3.4, "centre_eV": -4.04, "lower_mark_eV": -5.7, "upper_mark_eV": -1.3}}, "states_at_the_fermi_level_per_eV_per_atom": 0.33, "mean_states_per_eV_per_atom_in_ranges_from_the_fermi_level": {"−1.5 to 0 eV": 0.49, "−0.3 to 0 eV": 0.31, "0 to 0.3 eV": 0.38, "0 to 1.5 eV": 0.5}, "shares_at_the_fermi_level_percent": {"Mn 3d": 53, "Y 4d": 17, "Ga 4p": 13, "C 2p": 11, "Ga 4s": 2, "the rest": 5}, "states_at_the_fermi_level_per_eV_per_atom_of_its_element": {"Y 4d": 0.33, "Mn 3d": 0.52, "Ga 4s": 0.023, "Ga 4p": 0.16, "C 2p": 0.14}}, "ground_state": {"method": "r²SCAN", "program": "our DFT code", "energy_above_hull_meV_per_atom": 15, "magnetic_order": "ferrimagnetic", "kind_of_order_is_decided_in_this_method": false}, "notes_on_the_results": {"notes": ["Part of Y 4d lies far down, among the s bands, which pull its lower mark down to −9.5 eV, and can pull its centre too, which comes out at −3.31 eV, so neither is given as a value.", "Part of Ga 4p lies far down, among the s bands, which pull its lower mark down to −8.1 eV, so that isn't given as a value.", "Within 1.5 eV of the Fermi level the density of states, per eV and atom and averaged over about 0.1 eV, is highest (0.63) at the lower end of that range. Within 1.5 eV of the Fermi level it is lowest (0.31) at −0.20 eV.", "The remaining notes are on the crystal's structure and ground state.", "The crystal's relaxation began in space group C2/c with 24 atoms in the primitive cell, and didn't keep that symmetry.", "The magnetic order is undecided, since the lowest states are too close to rank with confidence.", "Against the structure on which the magnetic orders were first compared, the lowest one's relaxation shifts atoms by up to 0.11 Å."]}, "run_times": {"this_property": ["Our DFT code, r²SCAN single point with density of states (24 atoms, 192 k-points, 1,125-point k-mesh for the density of states, spin-polarised): 15 min on 16 vCPUs (AMD EPYC)."]}}